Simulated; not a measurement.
{"formula": "TiIr2Pt", "space_group": "P4/mmm", "property": "orbital make-up of the electronic states", "method": {"name": "r²SCAN, with Löwdin's projections of the states", "program": "our DFT code", "known_error": "In our tests on 61 crystals, our DFT code and VASP agreed within 0.05 eV on a centre and 1 point on a share nine times in ten, but another choice of orbitals often changes a share by 10 to 60% of itself, and typically moves a centre by 0.1 eV, or by 0.3 for an early metal's d and 0.7 for a metal's p."}, "notes": ["Our DFT code projects the states on free atoms' orbitals, made orthogonal by Löwdin's method, and our own script averages over energy, so counts and shares are approximate.", "A shell's centre is the mean energy of the middle 80% of its filled states, over all its element's atoms, and its marks are the means around their 10% and 90% points. Its count includes its share of the bonds, so a formally empty shell has one too.", "Energies are from the Fermi level, and states are counted down to −12 eV, or −17 for Ti 3d. A shell may have gaps between its marks, so its centre is a mean and needn't be a level. Weight in a distant band can pull a mark far out, and the centre too.", "Densities of states are of both spins, and are converged to about 5%, except beside narrow peaks and in dips. Those at the Fermi level are averaged over about 0.1 eV, so beside a steep edge they take in its tail.", "The rest of the states lies in shells that aren't named, such as most elements' outer s, or in no orbital, as between the atoms. Most metals' empty p shells aren't projected on, so their neighbours' counts and shares take in part of that weight.", "These states are calculated without spin–orbit coupling, which would split Ir 5d and Pt 5d."], "values": {"filled_shells": {"Ti 3d": {"electrons_per_atom": 2.8, "centre_eV": -2.88, "lower_mark_eV": -6.1, "upper_mark_eV": -0.7}, "Ir 5d": {"electrons_per_atom": 7.9, "centre_eV": -3.35, "lower_mark_eV": -6.1, "upper_mark_eV": -1.0}, "Pt 5d": {"electrons_per_atom": 8.8, "centre_eV": -4.39, "lower_mark_eV": -6.4, "upper_mark_eV": -1.7}}, "states_at_the_fermi_level_per_eV_per_atom": 0.35, "mean_states_per_eV_per_atom_in_ranges_from_the_fermi_level": {"−1.5 to 0 eV": 0.81, "−0.3 to 0 eV": 0.4, "0 to 0.3 eV": 0.35, "0 to 1.5 eV": 0.64}, "shares_at_the_fermi_level_percent": {"Ir 5d": 62, "Pt 5d": 15, "Ti 3d": 12, "the rest": 11}, "states_at_the_fermi_level_per_eV_per_atom_of_its_element": {"Ti 3d": 0.17, "Ir 5d": 0.44, "Pt 5d": 0.21}}, "structure": {"cell": {"a": 3.891, "c": 3.819}, "sites": [["Ti", "1a", 0, 0, 0], ["Ir", "2e", 0, 0.5, 0.5], ["Pt", "1c", 0.5, 0.5, 0]], "relaxed_in": "r²SCAN", "starting_structure": "a calculated one from the Alexandria database"}, "ground_state": {"method": "r²SCAN", "program": "our DFT code", "energy_above_hull_meV_per_atom": 1, "magnetic_order": "none"}, "notes_on_the_results": {"notes": ["Within 1.5 eV of the Fermi level the density of states, per eV and atom and averaged over about 0.1 eV, is highest (1.91) at the upper end of that range. Within 1.5 eV of the Fermi level it is lowest (0.35) at +0.10 eV."]}, "run_times": {"this_property": ["Our DFT code, r²SCAN single point with density of states (4 atoms, 9×9×9 k-mesh, 17×17×17 k-mesh for the density of states): 18 s on 4 vCPUs (AMD EPYC)."]}}